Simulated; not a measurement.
{"formula": "C12H9CdN3O4", "space_group": "P-1", "property": "refractive index and optical absorption", "method": {"name": "r²SCAN+rVV10 by independent particles, moved to HSE06's gap, without excitons, local fields, phonons or spin–orbit coupling", "program": "dft", "known_error": "In our tests on 54 crystals with direct gaps over 1.2 eV, it missed the refractive index measured below the gap by 3% on average, while Abbe numbers were about a quarter too high, and absorption near the edge was often only half the measured."}, "notes": ["Local fields would lower the index and the absorption most for light polarised perpendicular to its chains.", "Coordinates of k are in the reciprocal axes of the conventional cell.", "The remaining notes are on the crystal's structure and ground state.", "The gap in r²SCAN+rVV10 is typically 20 to 30% too narrow, by our tests."], "structure": {"cell": {"a": 7.527, "b": 8.634, "c": 8.75, "alpha": 83.94, "beta": 87.59, "gamma": 89.52}, "sites": [["Cd", "2i", 0.2378, 0.1236, 0.4294], ["C", "2i", 0.0076, 0.9966, 0.7522], ["C", "2i", 0.1198, 0.3825, 0.8351], ["C", "2i", 0.1302, 0.0902, 0.8436], ["C", "2i", 0.1615, 0.5047, 0.7245], ["C", "2i", 0.2248, 0.4318, 0.5962], ["C", "2i", 0.2748, 0.4935, 0.4387], ["C", "2i", 0.3002, 0.6514, 0.3941], ["C", "2i", 0.3031, 1.0037, 0.8785], ["C", "2i", 0.3371, 0.6991, 0.2397], ["C", "2i", 0.327, 0.4329, 0.1898], ["C", "2i", 0.3509, 0.5886, 0.1352], ["C", "2i", 0.4139, 0.956, 0.7412], ["O", "2i", 0.0231, 0.1411, 0.1954], ["O", "2i", 0.0593, 0.935, 0.3669], ["O", "2i", 0.3425, 0.939, 0.6171], ["O", "2i", 0.4242, 0.0704, 0.2331], ["N", "2i", 0.1588, 0.2486, 0.7731], ["N", "2i", 0.2238, 0.2771, 0.6291], ["N", "2i", 0.2889, 0.3868, 0.3372], ["H", "2i", 0.0652, 0.3783, 0.9515], ["H", "2i", 0.0617, 0.105, 0.954], ["H", "2i", 0.1419, 0.6276, 0.7338], ["H", "2i", 0.2899, 0.7352, 0.4779], ["H", "2i", 0.2677, 0.8953, 0.9493], ["H", "2i", 0.3531, 0.8222, 0.2031], ["H", "2i", 0.3356, 0.3407, 0.1146], ["H", "2i", 0.3836, 0.0696, 0.9495], ["H", "2i", 0.3773, 0.6212, 0.0134]], "relaxed_in": "r²SCAN+rVV10", "starting_structure": "a measured one from the Crystallography Open Database"}, "values": {"refractive_index_at_long_wavelengths": 1.79, "electronic_permittivity": 3.21, "refractive_index_at_589_nm": 1.84, "refractive_index_at_589_nm_by_polarisation": {"at 9° from a": 1.62, "at 24° from b": 1.86, "at 33° from c": 2.02}, "birefringence_at_long_wavelengths": 0.335, "birefringence_at_589_nm": 0.392, "abbe_number": 22, "onset_of_direct_absorption_at_1_per_μm_eV": 4.23, "onset_above_band_gap_eV": 0.0, "onset_of_direct_absorption_at_10_per_μm_eV": 4.25, "direct_absorption_at_589_nm_per_μm": 0, "efficiency_of_an_ideal_solar_cell_0.5_μm_thick_by_direct_absorption_percent": 0.0}, "ground_state": {"method": "r²SCAN+rVV10", "program": "dft", "energy_above_hull_meV_per_atom": 202, "magnetic_order": "none"}, "notes_on_the_results": {"notes": ["Every transition is moved up by 0.82 eV, which makes the least direct gap 4.23 eV, as in HSE06. That is also its band gap.", "The transition across r²SCAN+rVV10's least direct gap, at the zone-boundary point k = (0.5, 0.5, 0), is allowed: its Kane energy 2|p|²/m is 1.24 eV, as a mean over polarisations.", "Some polarisation reaches 1 per μm at 4.23 eV, and at 4.73 eV all of them do, a spread of 0.50 eV. The first polarisation lies at 29° from c and the last at 15° from a, 85° apart.", "Up to 11 eV, the mean ε₂, smoothed, has peaks of 2.8 at 4.5 eV, 2.3 at 5.1 eV, 3.3 at 6.8 eV and 1.6 at 9.7 eV.", "The onsets share the error of HSE06's gap. In our tests on crystals other than halides to which it gave 4 to 6 eV, HSE06 missed 14 measured band gaps by 0.4 eV on average, nearly always too narrow, and 28 edges of absorption by as much, either way."]}, "run_times": {"this_property": ["HSE06 single point with band energies (58 atoms, 12 k-points, bands at 7 k-points): 48 s on 16 vCPUs (AMD EPYC).", "r²SCAN+rVV10 single point with independent-particle optics, 2 runs (58 atoms, 36 k-points): 35 s (1 k-point for the optics, 81 empty bands) and 10 min (138 empty bands) on 16 vCPUs (AMD EPYC).", "Together these used 3.1 vCPU-hours."]}}